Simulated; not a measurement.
{"formula": "Sc3MgO", "space_group": "Pm-3m", "property": "vacancy", "of": {"defect": "O vacancy", "charge": 0}, "method": {"name": "r²SCAN supercell, relaxed in a fixed cell", "program": "dft", "known_error": "In 25 pure metals the vacancy's energy was 0.3 eV from the measured one on average and up to 1.1 eV off, and O's in twelve oxides 0.8 eV and up to 1.9; no alloy or metallic compound was checked, and of magnetic compounds only two oxides, whose O vacancies were 0.3 and 0.9 eV too high."}, "notes": ["It is in a supercell of 50 atoms that repeats every 10.0 Å.", "In the compound the chemical potential of O is at most its element's, and wherever it is lower, the vacancy costs less by as much."], "structure": {"cell": {"a": 4.479}, "sites": [["Sc", "3c", 0, 0.5, 0.5], ["Mg", "1a", 0, 0, 0], ["O", "1b", 0.5, 0.5, 0.5]], "relaxed_in": "r²SCAN", "starting_structure": "a calculated one, made by putting other elements into a structure from the Materials Project or the Crystallography Open Database and relaxing it with the learned potential PET-OMat"}, "values": {"formation_energy_with_its_atom_put_in_its_element_eV": 7.12, "the_same_with_no_atom_moved_eV": 7.21, "element_as": "O₂ molecules", "change_of_net_moment_muB": 0.0}, "ground_state": {"method": "r²SCAN", "program": "dft", "energy_above_hull_meV_per_atom": 0, "magnetic_order": "none"}, "notes_on_the_results": {"notes": ["Relaxing moves the nearest atoms: 6 Sc by 0.05 Å outwards.", "A learned potential (PET-OMat) gave DFT its first guess, and found no other low minimum by pushing the atoms around this vacancy."]}, "run_times": {"this_property": ["The learned potential PET-OMat, relaxations of a supercell with a vacancy (49 atoms, 1 defect position): 43 s on 16 vCPUs (Intel Xeon).", "r²SCAN relaxation in a fixed cell, 2 runs (3×3×3 k-mesh, 4 steps): 43 s (49 atoms) and 56 s (50 atoms) on 16 vCPUs (Intel Xeon).", "r²SCAN single point, 4 runs (49 atoms): from 18 s (3×3×3 k-mesh) to 4.8 min (180 k-points) on 16 vCPUs, summing to 11 min.", "r²SCAN single point, 2 runs (5 atoms): 15 s (270 k-points) and 65 s (1,800 k-points) on 4 vCPUs (Intel Xeon).", "Together these used 3.6 vCPU-hours.", "Its runs, timed or not, include those on the perfect crystal, but not any shared ones behind its element's energy."]}}